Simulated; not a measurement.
{"formula": "Ba2Cu2O3", "space_group": "C2/m", "property": "surface energy and band edges", "of": {"face": "(1 0 0)", "termination": "O, with Ba at 0.47 Å beneath it as cut"}, "method": {"name": "r²SCAN on a slab, with HSE06 for the band edges that are marked so", "program": "dft", "known_error": "In our tests on ten faces, ionisation energies were on average 0.4 eV off in HSE06 and 0.8 in r²SCAN, and up to 1.1 and 1.7 too low (MgO), and seven faces' affinities 0.3 and 0.4 eV off on average, and up to 0.9 and 1.2; the surface energy is untested."}, "notes": ["The cut breaks 8.8 Ba–O (2.55 Å) bonds per nm², for the two new faces together.", "The slab is bare and stoichiometric. A learned potential (PET-OMat) chose its cut and starting positions, from which r²SCAN relaxed it, with its middle held. A reconstruction may have been missed.", "The remaining notes are on the crystal's structure and ground state.", "r²SCAN binds monovalent Cu in oxides too weakly against divalent Cu and the metal, by about 0.1 eV for each Cu atom in our test against measurement. So it makes Cu₂O unstable against CuO and Cu, though the real one is stable.", "r²SCAN puts Cu's and Ag's filled d levels too high, so such a compound's gap is typically 0.8 to 1.5 eV too narrow, and can close."], "values": {"surface_energy_J_per_m2": 0.55, "ionisation_energy_eV": 3.53, "electron_affinity_eV": 1.36, "ionisation_energy_hse06_eV": 4.5, "electron_affinity_hse06_eV": 0.97, "gap_at_face_eV": 2.17, "tensile_surface_stress_averaged_over_directions_N_per_m": 0.6, "outer_atoms_move_out_from_slab_middle_A": {"O": -0.17}}, "structure": {"cell": {"a": 13.34, "b": 4.073, "c": 5.584, "beta": 103.07}, "sites": [["Ba", "4i", 0.3659, 0, 0.7061], ["Cu", "4i", 0.0839, 0, 0.7866], ["O", "2a", 0, 0, 0], ["O", "4i", 0.17, 0, 0.59]], "relaxed_in": "r²SCAN", "starting_structure": "a calculated one from the Alexandria database", "slab": {"atoms": 21, "thickness_A": 19.5, "surface_cell": {"a": 4.07, "b": 5.58, "gamma": 90.0}}}, "ground_state": {"method": "r²SCAN", "program": "dft", "energy_above_hull_meV_per_atom": 41, "magnetic_order": "none"}, "run_times": {"this_property": ["The learned potential PET-OMat, first guess at the structure, which DFT may not use (7 atoms): 10 s on 4 vCPUs (Intel Xeon).", "The learned potential PET-OMat, screening and relaxations of candidate slabs, 3 runs (at most 128 atoms): from 31 s (1 face) to 4.9 min (14 faces) on 16 vCPUs, summing to 6.8 min.", "r²SCAN relaxation in a fixed cell, 5 runs (cell with vacuum): from 10 s (21 atoms, 12 k-points, 2 steps) to 39 s (28 atoms, 36 k-points, 8 steps) on 16 vCPUs (AMD EPYC), summing to 2.0 min.", "r²SCAN relaxation in a fixed cell (14 atoms, 12 k-points, cell with vacuum, 5 steps): 26 s on 4 vCPUs (AMD EPYC).", "r²SCAN single point, 4 runs (cell with vacuum): from 13 s (21 atoms, 49 k-points) to 21 s (28 atoms, 49 k-points) on 16 vCPUs (AMD EPYC), summing to 66 s.", "r²SCAN single point, 8 runs: from 5 s (7 atoms, 72 k-points) to 23 s (21 atoms, 20 k-points, cell with vacuum) on 4 vCPUs (AMD EPYC), summing to 1.9 min.", "r²SCAN single point with band energies, 3 runs (cell with vacuum): from 20 s (21 atoms, 20 k-points, bands at 33 k-points) to 57 s (28 atoms, 49 k-points, bands at 32 k-points) on 16 vCPUs (AMD EPYC), summing to 1.9 min.", "r²SCAN single point with band energies, 2 runs (7 atoms, bands at 1 k-point): 8 s (60 k-points) and 10 s (72 k-points) on 4 vCPUs (AMD EPYC).", "HSE06 single point with band energies (7 atoms, 72 k-points, bands at 5 k-points): 14 s on 16 vCPUs (AMD EPYC).", "HSE06 single point, 3 runs (cell with vacuum): from 17 s (14 atoms, 9 k-points) to 47 s (21 atoms, 16 k-points) on 16 vCPUs (AMD EPYC), summing to 94 s.", "Together these used 3.8 vCPU-hours.", "These runs were for 3 cuts of its faces together."]}}